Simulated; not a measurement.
{"formula": "Mg3FeO4", "space_group": "P2_1/m", "property": "band gap", "method": {"name": "HSE06, without phonons or spin–orbit coupling", "program": "dft", "known_error": "In our tests on 44 magnetic insulators of 3d metals, HSE06 missed the measured gap, mostly an edge of absorption, by 0.7 eV on average, and was usually too wide."}, "notes": ["Those differ slightly, which adds to the error of any difference between the runs, and can by itself fail a check.", "Whether the gap is direct is judged in the zone of the magnetic cell, which is twice as large as the crystal's primitive cell and folds its bands.", "Excitations within a partly filled d shell can absorb light far below this gap.", "The remaining notes are on the crystal's structure and ground state.", "The crystal's structure is within 0.1 Å of space group C2/m.", "r²SCAN+U can choose the wrong magnetic order, or give one to a crystal that really has none.", "With a U, an order of the d orbitals can distort a crystal far more than it really does."], "caution": "The crystal's structure or ground state is in some doubt; see the notes after the results.", "values": {"band_gap_eV": 2.89, "gap_type": "direct", "least_direct_gap_eV": 2.89, "sizes_of_the_largest_moments_within_atomic_spheres_μB": {"Fe": 3.42, "O": 0.12}}, "structure": {"cell": {"a": 5.155, "b": 3.009, "c": 10.059, "beta": 101.44}, "sites": [["Mg", "2e", 0.0096, 0.25, 0.2461], ["Mg", "2e", 0.2498, 0.25, 0.0001], ["Mg", "2e", 0.4898, 0.25, 0.7544], ["Fe", "2e", 0.7477, 0.25, 0.5002], ["O", "2e", 0.1073, 0.25, 0.6338], ["O", "2e", 0.3923, 0.25, 0.3652], ["O", "2e", 0.6304, 0.25, 0.1228], ["O", "2e", 0.8697, 0.25, 0.8771]], "relaxed_in": "r²SCAN+U (U = 2.5 eV on Fe)", "starting_structure": "a calculated one from the Materials Project"}, "ground_state": {"method": "r²SCAN+U", "program": "dft", "energy_above_hull_meV_per_atom": 12, "band_gap_eV": 2.48, "magnetic_order": "antiferromagnetic"}, "notes_on_the_results": {"notes": ["The remaining notes are on the crystal's structure and ground state.", "The crystal's relaxation began in space group C2/m with 8 atoms in the primitive cell, and didn't keep that symmetry.", "The lowest calculated mixture of competing phases rests on the fitted energy of Fe, with which that metal's compounds are usually off by 0.1 eV for each of its atoms, and seldom by over 0.3. Alloys and other metal-rich compounds of Fe are left out in r²SCAN+U, and one of them might lower the mixture."]}, "run_times": {"this_property": ["HSE06 single point with band energies (32 atoms, 24 k-points, bands at 4 k-points, spin-polarised): 2.4 min on 16 vCPUs (AMD EPYC).", "PBEsol+U single point, 2 runs (32 atoms, 10 k-points, spin-polarised): 18 to 41 s each on 4 vCPUs (AMD EPYC).", "PBEsol+U search for the lowest filling of the orbitals (32 atoms, 10 k-points, spin-polarised, light settings): 4.9 min on 4 vCPUs (AMD EPYC).", "HSE06 single point with band energies (32 atoms, 24 k-points, bands at 4 k-points, spin-polarised): 48 min on 16 vCPUs (AMD EPYC).", "Together these used 14 vCPU-hours."]}}